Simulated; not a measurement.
{"formula": "RbTi5Se8", "space_group": "C2/m", "property": "magnetic ground state among collinear orders", "method": {"name": "r²SCAN", "program": "dft", "known_error": "On metals with no moment on V to Ni or in an f shell in our tests, it told rightly whether a magnet has a net moment or is an antiferromagnet in 4 of 7, gave moments to 7 of 18 that have no magnetic order, and made weak magnets' moments several times too large. Its competing phases and elements may have used any of our builds. Put on one zero, their energies agreed within 0.13 meV per atom in nine of ten, but about one magnetic run in fifty ended in another state."}, "notes": ["The moments are spins alone, and a site's is that within a sphere whose radius is about 0.4 of its atom's shortest bond.", "A label such as Ti1 counts that element's sites, in the structure's order.", "Without a U, r²SCAN can turn an insulating sulfide or selenide with moments into a metal, as r²SCAN did GaV₄S₈ in our tests, though most such metals had no gap in HSE06 either.", "r²SCAN can give a metal moments that are too large, or that the real one lacks, and can choose the wrong order."], "caution": "Some of these results are doubtful; see the notes after them.", "values": {"magnetic_order": "antiferromagnetic", "kind_of_order_is_decided_in_this_method": false, "net_moment_μB_per_formula_unit": 0.0, "site_moments_μB": {"Ti1": [0.69, -0.69], "Ti2": [0.56, -0.56], "Ti3": [0.73, -0.73], "Se3": [0.04, -0.04], "Se4": [0.04, -0.04]}, "list_of_orders": [{"order": "parallel spins", "energy_meV_per_magnetic_atom": 0}, {"order": "spins opposed in half of the Ti2–Ti3 pairs at 3.24 Å, none of the Ti2–Ti2 pairs at 3.65 Å, all at 4.12 Å and half of the Ti1–Ti3 pairs at 4.84 Å", "energy_meV_per_magnetic_atom": 1.0}, {"order": "the ground state's order (spins opposed in all of the Ti2–Ti3 pairs at 3.24 Å, none of the Ti2–Ti2 pairs at 3.65 Å, all at 4.12 Å and all of the Ti1–Ti3 pairs at 4.84 Å)", "energy_meV_per_magnetic_atom": 1.5}]}, "structure": {"cell": {"a": 19.044, "b": 3.663, "c": 9.202, "beta": 104.34}, "sites": [["Rb", "2a", 0, 0, 0], ["Ti", "2d", 0, 0.5, 0.5], ["Ti", "4i", 0.1554, 0, 0.494], ["Ti", "4i", 0.2087, 0, 0.8515], ["Se", "4i", 0.0735, 0, 0.6702], ["Se", "4i", 0.2597, 0, 0.3384], ["Se", "4i", 0.3377, 0, 0.0036], ["Se", "4i", 0.412, 0, 0.6766]], "relaxed_in": "r²SCAN", "starting_structure": "a calculated one from the Materials Project"}, "ground_state": {"method": "r²SCAN", "program": "dft", "energy_above_hull_meV_per_atom": 0}, "notes_on_the_results": {"notes": ["By their coarse meshes of k-points, the list's energies can be several meV off.", "The magnetic order is undecided, since the lowest states are too close to rank with confidence. One of them has a net moment of 1.9 μB per formula unit, and the values are for another. Spins are opposed in all of the Ti2–Ti3 pairs at 3.19 Å and in none of the Ti3–Ti3 pairs at 3.34 Å.", "This is the lowest state found from 32 collinear starts. The list's distances and energies, per Ti, are from rougher runs with fewer k-points, on the structure relaxed from parallel spins. With the two compared states relaxed and with the full k-points, this state lies 1.7 meV per Ti below parallel spins. The list leaves out further states, from +1.7 up."]}}